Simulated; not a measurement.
{"formula": "Rb3K2AgF6", "space_group": "C2/m", "property": "relaxed structure and formation energy", "method": {"name": "r²SCAN", "program": "dft", "known_error": "On oxides and halides in our tests, it missed measured formation enthalpies by 0.07 eV per atom and volumes by 1% on average. Its competing phases and elements may have used any of our builds. Put on one zero, their energies agreed within 0.13 meV per atom in nine of ten, but about one magnetic run in fifty ended in another state."}, "notes": ["A learned potential took the relaxation's first steps, and DFT finished it. No distortion of lower symmetry was looked for, except any that an order of spins or orbitals brings, so the crystal may be unstable against one.", "The hull is built from a list of measured and predicted phases of these elements, in the same method. Most of those were relaxed by a learned potential and then loosely by DFT, which in a few left the potential's cell as it was.", "In our tests the cohesive energies of 22 transition metals missed by 0.4 eV per atom on average, and a compound carries its elements' errors in proportion.", "A label such as Rb1 counts that element's sites, in the structure's order.", "The formation energy is relative to bcc Rb, bcc K, fcc Ag and F₂ molecules.", "Our list of phases has no other structure of this formula, so none was compared.", "r²SCAN puts Cu's and Ag's filled d levels too high, so such a compound's gap is typically 1 to 2 eV too narrow, and can close."], "values": {"formation_energy_eV_per_atom": -2.581, "energy_above_hull_meV_per_atom": 31, "cohesive_energy_eV_per_atom": 3.59, "band_gap_eV": 3.64, "gap_is_direct": false, "least_direct_gap_eV": 3.68, "density_g_per_cm3": 3.93, "volume_Å3_per_atom": 19.61, "magnetic_order": "none", "dimensions_of_bonding": 3, "is_polar": false, "nearest_neighbours_Å": {"Ag–F": 2.55, "K–F": 2.65, "Rb–F": 2.74}, "neighbours": {"Rb1": "6 F (4 at 2.75 and 2 at 2.84 Å) [RbF₆ octahedron, angles 85 to 95°]", "Rb2": "6 F (4 at 2.74 and 2 at 2.84 Å) [RbF₆ octahedron, angles 84 to 94°]", "K": "6 F at 2.65 Å [KF₆ octahedron, angles 84 to 94°]", "Ag": "6 F (2 at 2.55 and 4 at 2.57 Å) [AgF₆ octahedron]", "F1": "1 Ag at 2.55 Å, 2 K at 2.65 Å and 3 Rb (2 at 2.74 and 1 at 2.84 Å)", "F2": "1 Ag at 2.57 Å, 2 K at 2.65 Å and 3 Rb (1 at 2.74, 1 at 2.75 and 1 at 2.84 Å)"}, "shortest_distances_of_other_pairs_Å": {"Rb–Rb": 3.79, "Rb–Ag": 3.8, "Rb–K": 3.81, "K–K": 3.81, "K–Ag": 3.82}, "lowest_mixture_of_other_formulas": [{"formula": "RbF", "space_group": "Fm-3m", "share_of_atoms": 0.467, "formation_energy_eV_per_atom": -2.87, "structure_is_from": "the Materials Project"}, {"formula": "KF", "space_group": "Fm-3m", "share_of_atoms": 0.3, "formation_energy_eV_per_atom": -2.929, "structure_is_from": "the Materials Project"}, {"formula": "KAg4F4", "space_group": "I4/m", "share_of_atoms": 0.15, "formation_energy_eV_per_atom": -1.479, "structure_is_from": "our own calculations"}, {"formula": "RbAgF3", "space_group": "I4/mcm", "share_of_atoms": 0.083, "formation_energy_eV_per_atom": -2.067, "structure_is_from": "the Materials Project"}], "energy_above_that_mixture_meV_per_atom": 31}, "structure": {"cell": {"a": 6.611, "b": 11.458, "c": 6.592, "beta": 109.51}, "sites": [["Rb", "2a", 0, 0, 0], ["Rb", "4g", 0, 0.3345, 0], ["K", "4h", 0, 0.167, 0.5], ["Ag", "2d", 0, 0.5, 0.5], ["F", "4i", 0.2541, 0, 0.7271], ["F", "8j", 0.2377, 0.3388, 0.7292]], "relaxed_in": "r²SCAN", "before_relaxation": {"source": "a calculated one from the Alexandria database", "space_group": "C2/m", "cell": {"a": 6.706, "b": 11.757, "c": 6.7, "beta": 108.89}, "sites": [["Rb", "2a", 0, 0, 0], ["Rb", "4g", 0, 0.3356, 0], ["K", "4h", 0, 0.1684, 0.5], ["Ag", "2d", 0, 0.5, 0.5], ["F", "4i", 0.2602, 0, 0.7206], ["F", "8j", 0.2449, 0.3362, 0.7367]]}}, "notes_on_the_results": {"notes": ["No moments survive from a start with parallel spins.", "The band gap is indirect, from the zone-boundary point k = (0, 1, 0.5) to Γ. The least direct gap lies at Γ. Here k is in the reciprocal axes of the conventional cell."]}, "run_times": {"relaxation_and_ground_state": ["The learned potential PET-MAD, first guess at the structure, which DFT may not use (12 atoms): 13 s on 4 vCPUs (Intel Xeon).", "r²SCAN single point, 2 runs (12 atoms): 11 s (36 k-points, spin-polarised) and 32 s (192 k-points) on 4 vCPUs (Intel Xeon).", "r²SCAN relaxation (12 atoms, 36 k-points, 4 steps): 16 s on 4 vCPUs (Intel Xeon).", "r²SCAN single point with band energies (12 atoms, 36 k-points, bands at 97 k-points): 7 s on 16 vCPUs (Intel Xeon).", "r²SCAN single point with band energies (12 atoms, 36 k-points, bands at 40 k-points): 11 s on 4 vCPUs (Intel Xeon).", "Together these used 7.4 vCPU-minutes."]}}